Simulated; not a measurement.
{"formula": "Ca6Rh2Ag", "space_group": "Immm", "property": "relaxed structure and formation energy", "method": {"name": "r²SCAN", "program": "dft", "known_error": "On alloys and other crystals with few anions or none in our tests, it missed measured formation enthalpies by 0.05 eV per atom and volumes by 1.5% on average. Its competing phases and elements may have used any of our builds. Put on one zero, their energies agreed within 0.13 meV per atom in nine of ten, but about one magnetic run in fifty ended in another state."}, "notes": ["A learned potential took the relaxation's first steps, and DFT finished it. No distortion of lower symmetry was looked for, except any that an order of spins or orbitals brings, so the crystal may be unstable against one.", "The hull is built from a list of measured and predicted phases of these elements, in the same method. Most of those were relaxed by a learned potential and then loosely by DFT, which in a few left the potential's cell as it was.", "In our tests the cohesive energies of 22 transition metals missed by 0.4 eV per atom on average, and a compound carries its elements' errors in proportion.", "The states at the Fermi level are averaged over about 0.1 eV.", "A label such as Ca1 counts that element's sites, in the structure's order.", "The formation energy is relative to fcc Ca, fcc Rh and fcc Ag.", "Our list of phases has no other structure of this formula, so none was compared."], "caution": "Some of these results are doubtful; see the notes after them.", "structure": {"cell": {"a": 9.606, "b": 9.665, "c": 10.794}, "sites": [["Ca", "8l", 0, 0.301, 0.2424], ["Ca", "8m", 0.1755, 0, 0.1602], ["Ca", "8n", 0.2881, 0.3226, 0], ["Rh", "4g", 0, 0.1918, 0], ["Rh", "4i", 0, 0, 0.3759], ["Ag", "2b", 0, 0.5, 0.5], ["Ag", "2d", 0.5, 0, 0.5]], "relaxed_in": "r²SCAN", "before_relaxation": {"source": "a calculated one from the Alexandria database", "space_group": "Immm", "cell": {"a": 9.563, "b": 9.665, "c": 10.91}, "sites": [["Ca", "8l", 0, 0.2995, 0.2418], ["Ca", "8m", 0.1787, 0, 0.1599], ["Ca", "8n", 0.2898, 0.3216, 0], ["Rh", "4g", 0, 0.188, 0], ["Rh", "4i", 0, 0, 0.3722], ["Ag", "2b", 0, 0.5, 0.5], ["Ag", "2d", 0.5, 0, 0.5]]}}, "values": {"formation_energy_eV_per_atom": -0.303, "energy_above_hull_meV_per_atom": 24, "cohesive_energy_eV_per_atom": 3.22, "band_gap_eV": 0.0, "states_at_fermi_level_per_eV_per_atom": 0.5, "unenhanced_sommerfeld_coefficient_mJ_per_K2_per_mol_of_atoms": 1.19, "density_g_per_cm3": 3.67, "volume_Å3_per_atom": 27.84, "magnetic_order": "ferromagnetic", "kind_of_order_is_decided_in_this_method": true, "net_moment_μB_per_formula_unit": 0.51, "dimensions_of_bonding": 3, "is_polar": false, "nearest_neighbours_Å": {"Rh–Rh": 2.68, "Ca–Rh": 2.82, "Rh–Ag": 2.98, "Ca–Ag": 3.25}, "neighbours": {"Ca1": "2 Rh at 2.82 and 3.25 Å, 2 Ag at 3.25 and 3.38 Å and 9 Ca at 3.48 to 3.85 Å", "Ca2": "3 Rh (1 at 2.87 and 2 at 3.04 Å), 8 Ca at 3.37 to 3.81 Å and 1 Ag at 3.56 Å", "Ca3": "3 Rh (2 at 2.98 and 1 at 3.04 Å), 2 Ag at 3.26 and 3.72 Å and 7 Ca at 3.43 to 3.81 Å", "Rh1": "8 Ca (2 at 2.82 and 6 at 3.04 Å) and 1 Ag at 2.98 Å", "Rh2": "1 Rh at 2.68 Å and 8 Ca (2 at 2.87, 4 at 2.98 and 2 at 3.25 Å)", "Ag1": "12 Ca (4 at 3.38, 4 at 3.56 and 4 at 3.72 Å) [icosahedron]", "Ag2": "2 Rh at 2.98 Å and 8 Ca (4 at 3.25 and 4 at 3.26 Å)"}, "lowest_mixture_of_other_formulas": [{"formula": "Ca5Rh2", "space_group": "C2/c", "share_of_atoms": 0.778, "formation_energy_eV_per_atom": -0.333, "structure_is_from": "Alexandria"}, {"formula": "CaAg", "space_group": "Cmcm", "share_of_atoms": 0.222, "formation_energy_eV_per_atom": -0.306, "structure_is_from": "the Materials Project"}], "energy_above_that_mixture_meV_per_atom": 24}, "notes_on_the_results": {"notes": ["DFT often gives a metal weak moments that the real one lacks, so this one's may not be real."]}, "run_times": {"relaxation_and_ground_state": ["The learned potential PET-MAD, first guess at the structure, which DFT may not use (18 atoms): 10 s on 4 vCPUs (AMD EPYC).", "r²SCAN single point, 2 runs (18 atoms): 12 s (4×4×4 k-mesh, light settings) and 29 s (3×3×3 k-mesh, spin-polarised) on 4 vCPUs (AMD EPYC).", "r²SCAN single point, 9 runs: from 14 s (18 atoms, 4×4×4 k-mesh, spin-polarised, light settings) to 88 s (36 atoms, 32 k-points, spin-polarised, light settings) on 16 vCPUs (AMD EPYC), summing to 6.4 min.", "r²SCAN relaxation (18 atoms, 96 k-points, spin-polarised, 5 steps): 44 s on 16 vCPUs (AMD EPYC).", "r²SCAN single point with band energies (18 atoms, 192 k-points, bands at 95 k-points, spin-polarised): 77 s on 16 vCPUs (AMD EPYC).", "Together these used 2.3 vCPU-hours."]}}